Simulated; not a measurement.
{"material": "amorphous B₆₁Si₂₈Zr₁₁ oxide", "family": "silicate glasses and oxynitrides", "design": {"base": "B", "second": "Si", "second_percent": 28, "third": "Zr", "third_percent": 11, "fourth": null, "fourth_percent": 0, "nitrogen": 0}, "nominal_atomic_percent": {"B": 22.63, "O": 62.89, "Si": 10.39, "Zr": 4.08}, "method": "One cell of this glass, which learned potentials quenched from the melt and DFT then relaxed. One cell's values scatter about the glass's. Springs kept the hot anions from pairing. So fast a quench leaves more disorder than a real glass has, and the composition may really crystallise or unmix. VASP then calculated the cells in r²SCAN+rVV10 at one k-point, without spin. A cell counts as relaxed if no force is over 0.15 eV/Å. A learned potential proposes how the ions follow a strain or a field, and directions in which it slides are pinned. That can leave one cell's modulus a fifth too high. The moduli are Voigt's averages, an upper bound. Neighbours are counted within 1.32 times the cation's usual distance to its three nearest anions, and their means are over the cations. The mean bond length averages each kind of bond's median. The formation energy is from the elements' crystals and molecules, whose runs had their own cutoff and k-meshes, with no correction. The electrons' responses are plain r²SCAN's. The spectrum is of independent electrons on a finer mesh, with the empty bands raised by HSE06's shift. Tauc's line is fitted where α is 30,000 to 200,000 per cm, and no gap is given where it ends well below the cells' lowest transitions. The index is at 633 nm, from ε∞ in a finite field, with that spectrum's dispersion.", "check_against_measurements": {"summary": "Against measurements on dense films and bulk glasses of oxides and oxynitrides, this method's mean error, and its root-mean-square error in a change, were: density 1% low and 5% (45 cases); Young's modulus 18% low and 21% (29 cases); index 1% high and 3% (34 cases); dielectric constant κ 3% low and 37% (76 cases); Tauc gap 13% low and 23% (31 cases, and 1 with no value). Over amorphous materials of all sorts, they were 1% high and 2% for 50 bond lengths, and 1% high and 13% for 53 coordination numbers. No formation energy or thermal conductivity was compared.", "properties": {"density": {"bar": "met", "least_change_taken_as_resolved": "12%"}, "Young's modulus": {"bar": "missed, with an error in a change of 21% (23% among films), against a bar of 11% and 64% for predicting no change", "least_change_taken_as_resolved": "26%"}, "refractive index": {"bar": "missed, with an error in a change of 4.1% among films, against a bar of 3.5% and 19% for predicting no change", "least_change_taken_as_resolved": "7%"}, "dielectric constant κ": {"bar": "missed, with an error in a change of 37% (45% among films), against a bar of 15% and 90% for predicting no change", "least_change_taken_as_resolved": "57%"}, "Tauc gap": {"bar": "missed, with an error in a change of 23%, against a bar of 9% and 39% for predicting no change", "least_change_taken_as_resolved": "26%"}, "mean bond length": {"bar": "missed, with an error in a change of 2.7% among films, against a bar of 2% and 22% for predicting no change", "least_change_taken_as_resolved": "4%"}, "mean coordination number": {"bar": "missed, with an error in a change of 13% (15% among films), against a bar of 10% and 69% for predicting no change", "least_change_taken_as_resolved": "17%"}}}, "atoms_in_the_cell": {"B": 22, "O": 61, "Si": 10, "Zr": 4}, "density_g_per_cm3": 2.325, "youngs_modulus_gpa": 35.502, "mean_coordination": 3.583, "mean_bond_length_angstrom": 1.56, "formation_energy_ev_per_atom": -2.772, "static_dielectric_constant": 4.475, "refractive_index": 1.537, "tauc_gap_ev": 5.988, "bulk_modulus_gpa": 22.039, "shear_modulus_gpa": 14.414, "electronic_dielectric_constant": 2.328, "hse06_gap_between_levels_at_gamma_ev": 6.016, "failures": [], "structure_from_the_learned_potential": {"cubic_cell_side_angstrom": 11.032, "positions_angstrom": {"B": [[6.951, 10.913, 1.596], [3.998, 4.972, 7.523], [10.619, 2.142, 0.55], [8.643, 6.635, 1.228], [1.995, 9.065, 7.105], [7.496, 3.232, 4.488], [4.361, 6.795, 4.012], [2.137, 4.513, 5.796], [5.906, 4.932, 10.507], [9.382, 0.124, 1.58], [10.269, 10.561, 3.876], [6.196, 10.124, 5.18], [8.61, 10.542, 5.747], [7.366, 7.07, 7.171], [0.493, 10.124, 9.968], [3.235, 0.316, 2.031], [5.561, 7.841, 5.824], [1.614, 6.13, 0.119], [6.534, 1.046, 3.692], [10.779, 5.496, 7.708], [8.347, 4.959, 3.024], [5.661, 3.509, 8.634]], "O": [[7.31, 10.194, 5.964], [2.622, 8.085, 7.819], [6.266, 6.145, 10.027], [0.502, 1.075, 6.976], [0.928, 8.088, 3.198], [3.609, 1.594, 1.852], [5.132, 4.882, 0.62], [3.468, 2.853, 10.124], [9.043, 7.664, 2.008], [9.157, 5.496, 4.007], [3.394, 4.755, 6.327], [1.635, 6.992, 10.039], [2.127, 4.251, 2.325], [5.883, 10.168, 1.172], [10.353, 5.078, 8.948], [4.099, 0.329, 9.692], [6.821, 1.027, 2.36], [8.217, 10.504, 1.289], [1.687, 5.317, 4.799], [0.827, 2.994, 8.778], [0.902, 1.909, 0.747], [7.588, 3.85, 3.269], [4.444, 5.841, 2.987], [0.008, 9.493, 0.023], [0.942, 6.136, 7.58], [3.274, 7.6, 3.887], [1.431, 3.412, 6.228], [1.396, 4.707, 10.734], [3.387, 5.697, 8.519], [0.663, 9.355, 7.276], [10.084, 5.219, 6.573], [10.278, 10.471, 2.448], [5.262, 4.496, 7.763], [1.838, 10.108, 9.669], [6.156, 7.683, 7.042], [5.376, 2.202, 8.378], [5.882, 10.991, 4.199], [5.417, 7.534, 1.256], [0.653, 6.503, 1.163], [10.669, 10.782, 9.121], [5.222, 6.756, 5.051], [10.205, 3.222, 10.832], [9.026, 10.755, 4.439], [2.86, 10.539, 0.974], [9.413, 10.584, 6.824], [6.865, 8.607, 10.302], [3.105, 10.801, 3.268], [4.219, 8.957, 10.495], [8.055, 7.118, 8.351], [2.892, 1.753, 7.775], [8.018, 3.813, 5.618], [9.633, 1.33, 1.057], [2.957, 6.35, 0.949], [8.678, 6.773, 10.886], [7.888, 6.471, 6.065], [6.235, 3.798, 9.846], [2.689, 9.664, 6.118], [6.879, 2.029, 4.574], [0.371, 10.381, 4.523], [5.336, 9.068, 5.291], [8.244, 5.443, 1.753]], "Si": [[5.613, 8.834, 0.272], [0.176, 4.024, 9.836], [1.425, 2.319, 7.431], [3.937, 1.784, 9.02], [3.237, 10.248, 10.462], [8.82, 5.24, 5.599], [7.491, 7.176, 9.865], [10.864, 10.735, 7.501], [4.521, 6.19, 1.366], [2.131, 6.731, 8.532]], "Zr": [[1.914, 6.073, 2.985], [10.834, 8.327, 1.577], [2.572, 2.981, 0.898], [2.168, 9.448, 4.25]]}}, "structure_relaxed_by_dft": {"cubic_cell_side_angstrom": 10.992, "positions_angstrom": {"B": [[6.905, 10.881, 1.598], [4.034, 4.957, 7.525], [10.599, 2.136, 0.503], [8.615, 6.629, 1.255], [1.995, 9.064, 7.099], [7.404, 3.241, 4.501], [4.336, 6.744, 4.019], [2.168, 4.482, 5.786], [5.939, 4.865, 10.497], [9.353, 0.123, 1.567], [10.225, 10.518, 3.877], [6.135, 10.049, 5.163], [8.554, 10.47, 5.727], [7.347, 7.063, 7.156], [0.473, 10.117, 9.933], [3.225, 0.307, 2.001], [5.505, 7.776, 5.843], [1.601, 6.124, 0.111], [6.47, 1.043, 3.706], [10.764, 5.495, 7.643], [8.254, 4.945, 3.005], [5.684, 3.471, 8.615]], "O": [[7.265, 10.085, 5.928], [2.642, 8.082, 7.792], [6.349, 6.07, 10.042], [0.462, 1.076, 6.919], [0.936, 8.072, 3.187], [3.621, 1.574, 1.757], [5.101, 4.843, 0.615], [3.475, 2.887, 10.011], [9.015, 7.632, 2.074], [9.102, 5.466, 3.968], [3.414, 4.686, 6.349], [1.622, 6.993, 9.994], [2.124, 4.238, 2.29], [5.841, 10.133, 1.165], [10.318, 5.08, 8.881], [4.074, 0.337, 9.681], [6.775, 1.023, 2.376], [8.177, 10.477, 1.295], [1.74, 5.303, 4.788], [0.828, 2.985, 8.728], [0.937, 1.909, 0.655], [7.461, 3.866, 3.277], [4.422, 5.804, 2.98], [10.966, 9.496, 0.03], [0.984, 6.112, 7.531], [3.269, 7.574, 3.873], [1.429, 3.393, 6.19], [1.395, 4.704, 10.669], [3.42, 5.705, 8.506], [0.655, 9.322, 7.276], [10.071, 5.227, 6.503], [10.245, 10.437, 2.45], [5.304, 4.496, 7.778], [1.818, 10.063, 9.629], [6.109, 7.631, 7.062], [5.368, 2.176, 8.313], [5.822, 10.941, 4.207], [5.396, 7.5, 1.255], [0.631, 6.484, 1.152], [10.622, 10.794, 9.089], [5.16, 6.677, 5.09], [10.161, 3.227, 10.772], [8.977, 10.721, 4.427], [2.836, 10.447, 0.98], [9.349, 10.509, 6.812], [6.848, 8.565, 10.268], [3.092, 10.806, 3.264], [4.203, 8.902, 10.426], [8.06, 7.112, 8.323], [2.866, 1.692, 7.725], [7.959, 3.829, 5.617], [9.628, 1.318, 1.032], [2.943, 6.341, 0.939], [8.723, 6.815, 10.876], [7.87, 6.497, 6.029], [6.254, 3.72, 9.841], [2.672, 9.689, 6.11], [6.808, 2.026, 4.595], [0.363, 10.327, 4.533], [5.277, 8.991, 5.278], [8.158, 5.435, 1.732]], "Si": [[5.589, 8.795, 0.264], [0.173, 4.023, 9.773], [1.412, 2.295, 7.383], [3.929, 1.765, 8.951], [3.215, 10.192, 10.42], [8.779, 5.246, 5.568], [7.521, 7.151, 9.845], [10.8, 10.699, 7.468], [4.502, 6.156, 1.361], [2.154, 6.723, 8.498]], "Zr": [[1.897, 6.053, 2.972], [10.788, 8.316, 1.578], [2.6, 2.993, 0.84], [2.181, 9.43, 4.241]]}}, "run_times": ["melt and quench on the learned potential PET-MAD-S 1.6 (with VASP's single points, to correct its pressure), 6 runs (97 to 100 atoms): 2,777 to 9,282 s each on 4 vCPUs (AMD EPYC, Intel Xeon).", "r²SCAN+rVV10 relaxation in VASP, 6 runs (97 to 100 atoms): 310 to 1,160 s each on 16 vCPUs (AMD EPYC, Intel Xeon).", "r²SCAN response to a field in VASP, 4 runs (97 atoms): 734 to 1,987 s each on 16 vCPUs (AMD EPYC, Intel Xeon).", "r²SCAN+rVV10 force constants in VASP, 4 runs (97 atoms): 529 to 719 s each on 16 vCPUs (AMD EPYC, Intel Xeon).", "r²SCAN+rVV10 elastic constants in VASP, 6 runs (97 to 100 atoms): 715 to 1,274 s each on 16 vCPUs (AMD EPYC, Intel Xeon).", "HSE06 levels in VASP, 4 runs (97 atoms): 107 to 166 s each on 16 vCPUs (AMD EPYC).", "r²SCAN optical spectrum in VASP, 4 runs (97 atoms): 423 to 662 s each on 16 vCPUs (AMD EPYC).", "r²SCAN response to a field in VASP (again, by damped steps, as the Born charges had missed their sum rule), 2 runs (97 atoms): 1,566 to 1,665 s each on 16 vCPUs (AMD EPYC)."]}